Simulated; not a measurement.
{"formula": "HfFeAl2", "space_group": "Pnma", "property": "relaxed structure and formation energy", "method": {"name": "r²SCAN", "program": "dft", "known_error": "On magnetic metals in our tests, it missed measured formation enthalpies by 0.08 eV per atom and volumes by 2% on average. Its competing phases and elements may have used any of our builds. Put on one zero, their energies agreed within 0.13 meV per atom in nine of ten, but about one magnetic run in fifty ended in another state."}, "notes": ["A learned potential took the relaxation's first steps, and DFT finished it. No distortion of lower symmetry was looked for, except any that an order of spins or orbitals brings, so the crystal may be unstable against one.", "The values with spin–orbit coupling rest on a further run, with no atom moved and the spins started along c. All the others leave it out.", "The hull is built from a list of measured and predicted phases of these elements, in the same method. Most of those were relaxed by a learned potential and then loosely by DFT, which in a few left the potential's cell as it was.", "In our tests the cohesive energies of 22 transition metals missed by 0.4 eV per atom on average, and a compound carries its elements' errors in proportion.", "The states at the Fermi level are averaged over about 0.1 eV.", "A label such as Hf1 counts that element's sites, in the structure's order.", "The formation energy is relative to hcp Hf, ferromagnetic bcc Fe and fcc Al.", "Our list of phases has no other structure of this formula, so none was compared.", "r²SCAN puts the magnetic metals Cr, Fe and Co too low in energy beside many of their compounds, so one that has been made can seem unstable, most of all where that element is among its competing phases. In our tests, the formation energies of CoSb, Co₂P, Zr₂Co, HfCo₂, FeGe, FeSi and Cr₃Si lay about 0.1 to 0.2 eV per atom above measured ones, but those of Pt's alloys with Cr or Fe (CrPt₃, FePt, FePt₃ and Fe₃Pt) lay about as far below.", "r²SCAN can give a metal moments that are too large, or that the real one lacks, and can choose the wrong order."], "structure": {"cell": {"a": 14.467, "b": 6.688, "c": 5.23}, "sites": [["Hf", "4c", 0.1054, 0.25, 0.2249], ["Hf", "4c", 0.356, 0.25, 0.9486], ["Fe", "4c", 0.1852, 0.25, 0.704], ["Fe", "4c", 0.435, 0.25, 0.4936], ["Al", "8d", 0.0391, 0.054, 0.7294], ["Al", "8d", 0.2117, 0.5529, 0.9412]], "relaxed_in": "r²SCAN", "before_relaxation": {"source": "a calculated one from the Alexandria database", "space_group": "Pnma", "cell": {"a": 14.024, "b": 6.929, "c": 5.17}, "sites": [["Hf", "4c", 0.0968, 0.25, 0.2277], ["Hf", "4c", 0.3619, 0.25, 0.9505], ["Fe", "4c", 0.1922, 0.25, 0.708], ["Fe", "4c", 0.4269, 0.25, 0.489], ["Al", "8d", 0.0407, 0.0574, 0.7423], ["Al", "8d", 0.2135, 0.5484, 0.9352]]}}, "values": {"formation_energy_eV_per_atom": -0.31, "energy_above_hull_meV_per_atom": 116, "cohesive_energy_eV_per_atom": 4.86, "band_gap_eV": 0.0, "states_at_fermi_level_per_eV_per_atom": 0.42, "unenhanced_sommerfeld_coefficient_mJ_per_K2_per_mol_of_atoms": 0.98, "density_g_per_cm3": 7.57, "volume_Å3_per_atom": 15.81, "magnetic_order": "ferrimagnetic", "kind_of_order_is_decided_in_this_method": true, "net_moment_μB_per_formula_unit": 0.19, "formation_energy_with_spin_orbit_eV_per_atom": -0.31, "band_gap_with_spin_orbit_eV": 0.0, "states_at_fermi_level_with_spin_orbit_per_eV_per_atom": 0.42, "dimensions_of_bonding": 3, "is_polar": false, "nearest_neighbours_Å": {"Fe–Al": 2.41, "Hf–Fe": 2.64}, "neighbours": {"Hf1": "3 Fe (1 at 2.72, 1 at 2.76 and 1 at 2.96 Å), 10 Al at 2.93 to 3.17 Å and 2 Hf at 3.59 Å", "Hf2": "3 Fe (1 at 2.64, 1 at 2.78 and 1 at 3.07 Å), 10 Al at 2.91 to 3.12 Å and 2 Hf at 3.59 Å", "Fe1": "6 Al (2 at 2.41, 2 at 2.42 and 2 at 2.49 Å) and 3 Hf (1 at 2.76, 1 at 2.78 and 1 at 2.96 Å)", "Fe2": "6 Al (2 at 2.47, 2 at 2.49 and 2 at 2.51 Å) and 3 Hf (1 at 2.64, 1 at 2.72 and 1 at 3.07 Å)", "Al1": "3 Fe (1 at 2.47 and 2 at 2.49 Å), 3 Al (1 at 2.62, 1 at 2.75 and 1 at 2.82 Å) and 5 Hf (2 at 2.93, 1 at 3.06 and 2 at 3.10 Å)", "Al2": "3 Fe (1 at 2.41, 1 at 2.42 and 1 at 2.51 Å), 4 Al (1 at 2.64, 1 at 2.82 and 2 at 2.93 Å) and 5 Hf at 2.91 to 3.17 Å"}, "shortest_distances_of_other_pairs_Å": {"Fe–Fe": 3.78}, "lowest_mixture_of_other_formulas": [{"formula": "Hf2FeAl3", "space_group": "P6_3/mmc", "share_of_atoms": 0.6, "formation_energy_eV_per_atom": -0.466, "structure_is_from": "Alexandria"}, {"formula": "HfFe6Al6", "space_group": "Immm", "share_of_atoms": 0.325, "formation_energy_eV_per_atom": -0.33, "structure_is_from": "the Materials Project"}, {"formula": "HfAl2", "space_group": "P6_3/mmc", "share_of_atoms": 0.075, "formation_energy_eV_per_atom": -0.512, "structure_is_from": "the Materials Project"}], "energy_above_that_mixture_meV_per_atom": 116}, "run_times": {"relaxation_and_ground_state": ["The learned potential PET-OMat, first guess at the structure, which DFT may not use (32 atoms): 11 s on 4 vCPUs (AMD EPYC).", "r²SCAN single point, with its SCF unconverged (32 atoms, 24 k-points, spin-polarised): 13 min on 4 vCPUs (Intel Xeon).", "r²SCAN single point (32 atoms, 24 k-points, spin-polarised): 12 min on 16 vCPUs (Intel Xeon).", "r²SCAN relaxation, 4 runs (32 atoms, 80 k-points, spin-polarised): from 92 s (8 steps) to 8.1 min (12 steps) on 16 vCPUs, summing to 15 min.", "r²SCAN single point, 67 runs: from 11 s (32 atoms, 72 k-points, light settings) to 3.9 min (32 atoms, 180 k-points, spin-polarised) on 16 vCPUs, summing to 1.7 h.", "r²SCAN single point with band energies (32 atoms, 192 k-points, bands at 120 k-points, spin-polarised): 2.9 min on 16 vCPUs (Intel Xeon).", "r²SCAN single point with density of states (32 atoms, 36 k-points, 288-point k-mesh for the density of states, spin-polarised): 97 s on 16 vCPUs (Intel Xeon).", "r²SCAN+SOC single point with density of states (32 atoms, 36 k-points, 288-point k-mesh for the density of states): 5.8 min on 16 vCPUs (Intel Xeon).", "Together these used 37 vCPU-hours."]}}